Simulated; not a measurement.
{"formula": "SrIn2PaCl8", "space_group": "Pmmm", "property": "band gap", "method": {"name": "HSE06, without phonons or spin–orbit coupling", "program": "dft", "known_error": "We have no test on such magnets, and in our tests on four magnetic dioxides of actinides HSE06 missed the measured gap by 0.3 eV on average."}, "notes": ["Whether the gap is direct is judged in the zone of the magnetic cell, which is twice as large as the crystal's primitive cell and folds its bands.", "Spin–orbit coupling, which is left out, splits a partly filled f shell, and may change this gap markedly.", "The remaining notes are on the crystal's structure and ground state.", "Few compounds of Pa have been made, so a missing competing phase is likelier than usual.", "A partly filled 5f shell has several states in r²SCAN, and a calculation can end in one that is up to 0.1 eV per atom above the lowest, with another gap and another ranking of the magnetic orders. An order of the 5f electrons can distort a crystal far more here than it really does: in our tests it strained a cubic one by 3.5%.", "r²SCAN puts the filled 5f levels of protactinium too high and the empty ones too low, so the real gap may be much wider than r²SCAN's, as it was by 1.5 to 2 eV in our tests of three dioxides.", "r²SCAN+rVV10 can choose the wrong magnetic order, or give one to a crystal that really has none."], "caution": "The crystal's structure or ground state is in some doubt; see the notes after the results.", "values": {"band_gap_eV": 2.64, "gap_type": "indirect, but nearly direct", "least_direct_gap_eV": 2.66, "band_gap_with_spin_orbit_eV": null}, "structure": {"cell": {"a": 4.846, "b": 7.435, "c": 9.627}, "sites": [["Sr", "1a", 0, 0, 0], ["In", "2t", 0.5, 0.5, 0.2405], ["Pa", "1c", 0, 0, 0.5], ["Cl", "2o", 0.5, 0.2361, 0], ["Cl", "2p", 0.5, 0.2067, 0.5], ["Cl", "4u", 0, 0.2204, 0.2723]], "relaxed_in": "r²SCAN+rVV10", "starting_structure": "a calculated one from the Alexandria database"}, "ground_state": {"method": "r²SCAN+rVV10", "program": "dft", "energy_above_hull_meV_per_atom": 53, "band_gap_eV": 0.89, "band_gap_with_spin_orbit_eV": 0.76, "magnetic_order": "antiferromagnetic", "kind_of_order_is_decided_in_this_method": false}, "notes_on_the_results": {"notes": ["HSE06 with spin–orbit coupling isn't set up here for magnets. The change that the coupling makes in r²SCAN+rVV10 would leave a gap of 2.50 eV, but what it does to this partly filled shell there needn't hold in HSE06.", "The remaining notes are on the crystal's structure and ground state.", "The crystal's relaxation began in space group P2/m with 12 atoms in the primitive cell, and ended within 0.03 Å of the higher symmetry of space group Pmmm.", "The crystal's strongest bonds, judged by their lengths, formed layers before its relaxation, and now form a three-dimensional network.", "The ground state's moments on protactinium are the spins alone, without the orbital moments that spin–orbit coupling brings. The real moments on protactinium, and their order, may be quite different, or they may vanish.", "A run with spin–orbit coupling can settle in several states, so it was started both afresh and from the saved density of a run without the coupling. The start from the density gives the values with the coupling, since it ended 78 meV per Pa atom below the fresh start, which had a gap of 0.54 eV. These starts can't rule out a still lower state. Each run that read the density was on the DFT code, and its time includes a repeat of the run that saved it.", "The magnetic order is undecided, since the states that were compared may fill their orbitals differently."]}, "run_times": {"this_property": ["HSE06 single point with band energies, with its SCF unconverged, 2 runs (24 atoms, 12 k-points, bands at 3 k-points, spin-polarised): 74 s to 2.1 min each on 32 vCPUs (Intel Xeon).", "PBEsol+U single point, 2 runs (24 atoms, 6 k-points, spin-polarised): 15 to 20 s each on 4 vCPUs (Intel Xeon).", "PBEsol+U search for the lowest filling of the orbitals (24 atoms, 6 k-points, spin-polarised, light settings): 2.7 min on 4 vCPUs (Intel Xeon).", "HSE06 single point with band energies (24 atoms, 12 k-points, bands at 3 k-points, spin-polarised): 10 min on 32 vCPUs (Intel Xeon).", "Together these used 7.5 vCPU-hours."]}}